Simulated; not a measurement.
{"material": "amorphous SiO₂/largely crystalline HfO₂ with an oxide layer of 75% Al and 25% Ba", "family": "dipole layers between amorphous silica and largely crystalline hafnia", "design": {"dopant": "Ba", "codopant": "Al", "share": 75}, "added_cations_1e14_per_cm2": {"Al": 5.44, "Ba": 1.81}, "method": "Learned potentials made this structure. NEP89 quenched the two films, and PET-MAD relaxed them, and then, with every mass set to 25 u, melted the middle of the stack at 5000 K, held it at 3200 K for 4.5 ps, cooled it to 1400 K in 9 ps and then to 100 K, and relaxed it. r²SCAN at 500 eV (PAW, Γ point, dipole correction) then relaxed it for up to 12 steps, towards 0.12 eV/Å. Atoms tagged 0 stayed where the potentials put them, and those tagged 2 moved as one body. The undoped stacks' and crystalline oxides' values were calculated beforehand in the DFT code, with the same PAW files. A threshold shift is the vacuum step of a blank, which is the same stack with a layer of HfO₂, less this stack's.", "check_against_measurements": "This method missed its check: for six elements, differences between mean shifts were 0.32 V off, where 0.25 was allowed and predicting no change gives 0.44. That supports a large change's direction, and not its size. The other quantities are unchecked. Measured with Al alone, in other stacks: +40 mV for each 10¹⁴/cm² (Suarez-Segovia et al., IEEE Electron Device Letters), and +0.12 V for 0.56 nm of its oxide (Zheng et al., IEEE Transactions on Electron Devices, 2022). No measured shift was compared for Ba.", "limits": "There is no silicon channel, gate metal or fixed charge, and the layer was put at the interface by hand. The potentials have no explicit long-range electrostatics. PET-MAD's energies favour large dipoles more than r²SCAN's do, so it probably exaggerates differences between layers. The slab's free faces can set its gap. The melt's height is fixed by an assumed volume for each oxide, which the added thickness mostly repeats.", "note": "This is one small glass. Its step scatters from glass to glass by 0.6 to 1.2 V, depending on the layer, so only the mean of many is a prediction. A state's shares are as the DFT code divides it among the atoms, and another division would give other shares.", "zero_of_the_shifts": "The blank only adds HfO₂ to HfO₂, which should shift nothing, yet its vacuum step lies 0.26 ± 0.05 V from that of the stack with no layer, for an unknown cause. So the zero of these shifts is unsure by about that much, and those from the blank were mostly more negative than the measured ones.", "threshold_shift_of_all_cells_V": {"mean": -0.43, "standard_error": 0.08, "cells": 127, "mean_from_the_stack_with_no_layer": -0.165}, "r2SCAN": {"vacuum_step_hafnia_less_silica_eV": -1.564, "slab_gap_eV": 3.233, "highest_filled_state_shares": {"O": 0.91, "Si": 0.05, "Hf": 0.0, "Al": 0.0, "Ba": 0.04}, "lowest_empty_state_shares": {"O": 0.46, "Si": 0.0, "Hf": 0.53, "Al": 0.0, "Ba": 0.0}, "threshold_shift_V": -0.076, "largest_force_left_eV_per_angstrom": 0.093, "dopants": {"Al": {"effective_coordination_number": 3.81, "oxygen_bond_angstrom": 1.764, "share_of_its_oxygens_on_Si": 0.44, "share_of_its_oxygens_on_Hf": 0.38}, "Ba": {"effective_coordination_number": 3.91, "oxygen_bond_angstrom": 2.633, "share_of_its_oxygens_on_Si": 0.78, "share_of_its_oxygens_on_Hf": 0.11}}, "Si_O_Si_bridges": 42, "oxygens_on_one_Si": 12, "O_O_bonds": 0}, "HSE06_on_that_structure": {"vacuum_step_hafnia_less_silica_eV": -1.683, "slab_gap_eV": 4.375}, "structure_from_the_learned_potentials": {"cell_angstrom": [10.5, 10.5, 29.0], "elements": "O O Si O Si O Si O O O O Si O Si O O Si O O O O O O Si O O O O Si O O O Si Si Si O O Si O O Si O Si O O Si Si O O Si O Si Si O Si Si O O O O O O O O O O O Si O O Si Si O O Hf Hf O O O Hf Hf O O O O Hf Hf O Hf O Hf Hf O O O O O O O Hf Hf O O O O O O O O O Hf Hf O O O Hf Hf O O Hf O Hf O O O O Hf O Hf Hf O Hf Hf O O O O O Hf O Hf O O O Al Ba O O O O Al Ba O Al O O O Al O Al Al O O", "tags": "0000110011101101010100000011000010000101101100111010111101000110010010101112212211121221222121112122111121111221121212222122211122211222121212211111111111111111111", "positions_angstrom": [[2.664, 7.051, 7.579], [5.564, 3.476, 8.05], [6.219, 0.589, 7.08], [2.446, 10.055, 8.99], [4.318, 4.193, 11.946], [6.049, 0.253, 10.427], [6.163, 3.412, 6.55], [1.375, 8.033, 5.546], [6.497, 9.975, 13.007], [6.691, 6.558, 10.148], [8.982, 8.785, 10.95], [8.824, 4.387, 7.368], [4.979, 5.709, 11.909], [6.004, 10.101, 14.546], [7.292, 1.156, 8.192], [10.16, 6.792, 12.331], [5.41, 6.345, 6.056], [4.011, 7.092, 9.91], [6.736, 7.254, 5.747], [0.252, 10.491, 10.106], [0.376, 8.959, 7.797], [8.032, 5.595, 8.048], [9.531, 3.603, 8.608], [0.558, 3.048, 8.63], [3.46, 4.846, 8.628], [6.916, 9.828, 6.346], [5.066, 3.462, 13.166], [6.978, 2.854, 10.246], [0.179, 8.973, 6.199], [4.008, 6.889, 5.362], [3.392, 2.081, 8.65], [5.607, 4.732, 5.732], [1.457, 3.229, 11.835], [7.649, 8.38, 6.538], [3.836, 6.4, 8.506], [9.908, 4.815, 6.227], [5.872, 1.86, 6.083], [9.528, 10.311, 11.152], [5.21, 6.528, 7.655], [0.931, 8.034, 10.196], [8.332, 9.724, 16.326], [7.77, 8.082, 8.148], [5.278, 6.935, 10.902], [9.273, 6.532, 9.902], [9.162, 8.438, 5.9], [3.307, 0.58, 8.028], [7.894, 6.794, 9.084], [9.913, 10.399, 12.691], [8.351, 8.498, 17.434], [0.934, 4.253, 6.122], [2.685, 4.271, 12.118], [4.21, 3.451, 8.914], [7.153, 1.348, 9.855], [4.114, 0.092, 12.247], [1.015, 9.365, 9.242], [5.492, 9.981, 11.733], [0.987, 2.714, 5.5], [4.483, 3.474, 10.509], [1.383, 4.032, 7.651], [1.86, 5.415, 5.488], [4.829, 0.07, 7.776], [0.935, 3.22, 10.233], [8.51, 0.939, 10.678], [2.594, 0.757, 6.573], [7.766, 3.491, 6.568], [3.352, 1.939, 14.631], [0.278, 0.039, 5.693], [2.464, 6.873, 5.959], [5.394, 8.378, 11.52], [0.528, 1.597, 7.882], [10.054, 7.533, 10.945], [1.073, 1.298, 6.352], [7.7, 4.555, 17.919], [1.764, 0.576, 16.506], [8.997, 5.362, 19.412], [2.567, 8.755, 23.217], [1.097, 8.758, 21.824], [1.982, 7.631, 16.362], [9.068, 8.766, 21.616], [2.569, 1.753, 23.217], [9.156, 8.72, 19.404], [7.877, 10.292, 19.58], [7.799, 7.0, 19.348], [1.422, 0.006, 23.638], [10.393, 0.064, 20.0], [2.568, 5.251, 23.215], [10.485, 3.504, 22.101], [2.077, 2.19, 18.808], [7.822, 5.257, 23.201], [3.866, 7.004, 23.587], [5.231, 7.006, 22.111], [1.307, 0.411, 18.474], [3.865, 0.004, 23.592], [7.1, 2.21, 19.064], [5.117, 5.522, 17.892], [5.557, 8.813, 17.95], [9.068, 1.756, 21.619], [7.172, 9.224, 15.291], [1.1, 5.254, 21.818], [5.229, 0.005, 22.114], [3.858, 5.453, 19.517], [7.803, 0.535, 17.053], [5.012, 1.724, 17.58], [2.652, 7.273, 19.453], [3.814, 8.759, 21.631], [1.887, 10.086, 14.174], [10.298, 6.942, 19.938], [4.932, 3.768, 19.865], [6.064, 3.66, 15.909], [6.343, 8.757, 21.818], [5.232, 3.504, 22.111], [0.842, 3.545, 18.082], [9.989, 3.538, 19.813], [6.346, 1.754, 21.825], [7.205, 6.363, 16.025], [10.487, 7.006, 22.1], [4.115, 8.75, 19.515], [9.118, 7.009, 23.569], [6.675, 0.003, 23.636], [7.82, 8.757, 23.203], [9.071, 5.258, 21.616], [6.54, 7.042, 17.767], [1.421, 3.506, 23.638], [9.117, 0.008, 23.58], [3.818, 1.752, 21.631], [2.959, 9.665, 18.114], [2.82, 9.379, 15.97], [2.217, 4.996, 18.45], [7.823, 1.754, 23.207], [10.483, 0.008, 22.104], [3.866, 3.501, 23.587], [6.201, 0.371, 18.358], [8.925, 1.566, 19.504], [6.346, 5.257, 21.817], [6.676, 3.509, 23.632], [1.424, 7.003, 23.632], [5.139, 7.037, 19.982], [9.116, 3.507, 23.572], [1.205, 7.0, 18.128], [3.817, 5.252, 21.631], [5.829, 3.45, 18.078], [1.099, 1.757, 21.822], [6.677, 7.007, 23.631], [5.07, 10.443, 20.003], [7.551, 4.64, 16.053], [8.531, 4.225, 11.304], [10.272, 5.478, 17.84], [1.13, 3.563, 16.013], [0.34, 8.856, 18.252], [4.573, 9.444, 15.068], [2.901, 0.782, 13.198], [9.268, 7.194, 14.549], [6.0, 1.154, 14.864], [0.129, 0.08, 14.211], [0.238, 3.742, 12.838], [0.278, 1.756, 14.634], [10.198, 1.714, 17.948], [10.368, 3.468, 14.565], [9.716, 9.729, 15.465], [5.136, 2.628, 14.701], [1.83, 2.0, 15.511], [1.865, 1.74, 12.223], [8.931, 4.325, 15.015]]}, "structure_after_r2SCAN": {"cell_angstrom": [10.5, 10.5, 29.0], "elements": "O O Si O Si O Si O O O O Si O Si O O Si O O O O O O Si O O O O Si O O O Si Si Si O O Si O O Si O Si O O Si Si O O Si O Si Si O Si Si O O O O O O O O O O O Si O O Si Si O O Hf Hf O O O Hf Hf O O O O Hf Hf O Hf O Hf Hf O O O O O O O Hf Hf O O O O O O O O O Hf Hf O O O Hf Hf O O Hf O Hf O O O O Hf O Hf Hf O Hf Hf O O O O O Hf O Hf O O O Al Ba O O O O Al Ba O Al O O O Al O Al Al O O", "tags": "0000110011101101010100000011000010000101101100111010111101000110010010101112212211121221222121112122111121111221121212222122211122211222121212211111111111111111111", "positions_angstrom": [[2.664, 7.051, 7.579], [5.564, 3.476, 8.05], [6.219, 0.589, 7.08], [2.446, 10.055, 8.99], [4.387, 4.275, 11.906], [6.107, 0.221, 10.331], [6.163, 3.412, 6.55], [1.375, 8.033, 5.546], [6.659, 10.122, 12.893], [6.71, 6.607, 10.138], [9.054, 8.806, 11.048], [8.824, 4.387, 7.368], [5.018, 5.787, 11.879], [6.27, 10.336, 14.446], [7.292, 1.156, 8.192], [10.248, 6.765, 12.305], [5.41, 6.345, 6.056], [4.036, 7.142, 9.887], [6.736, 7.254, 5.747], [0.268, 10.494, 10.082], [0.376, 8.959, 7.797], [8.032, 5.595, 8.048], [9.531, 3.603, 8.608], [0.558, 3.048, 8.63], [3.46, 4.846, 8.628], [6.916, 9.828, 6.346], [5.211, 3.582, 13.093], [6.993, 2.851, 10.268], [0.179, 8.973, 6.199], [4.008, 6.889, 5.362], [3.392, 2.081, 8.65], [5.607, 4.732, 5.732], [1.54, 3.334, 11.775], [7.649, 8.38, 6.538], [3.836, 6.4, 8.506], [9.908, 4.815, 6.227], [5.872, 1.86, 6.083], [9.574, 10.348, 11.157], [5.21, 6.528, 7.655], [0.964, 8.034, 10.184], [8.636, 10.014, 16.188], [7.77, 8.082, 8.148], [5.307, 7.01, 10.879], [9.289, 6.568, 9.896], [9.162, 8.438, 5.9], [3.307, 0.58, 8.028], [7.912, 6.799, 9.075], [10.028, 10.558, 12.667], [8.659, 8.827, 17.334], [0.934, 4.253, 6.122], [2.758, 4.382, 12.088], [4.21, 3.451, 8.914], [7.19, 1.357, 9.836], [4.245, 0.205, 12.178], [1.024, 9.361, 9.23], [5.591, 10.03, 11.684], [0.987, 2.714, 5.5], [4.51, 3.492, 10.502], [1.383, 4.032, 7.651], [1.86, 5.415, 5.488], [4.829, 0.07, 7.776], [0.992, 3.257, 10.201], [8.543, 0.949, 10.658], [2.594, 0.757, 6.573], [7.766, 3.491, 6.568], [3.594, 2.12, 14.572], [0.278, 0.039, 5.693], [2.464, 6.873, 5.959], [5.431, 8.426, 11.557], [0.528, 1.597, 7.882], [10.098, 7.537, 10.944], [1.073, 1.298, 6.352], [7.985, 4.986, 17.814], [1.998, 0.854, 16.395], [9.355, 5.763, 19.28], [2.967, 9.185, 23.088], [1.496, 9.188, 21.694], [2.282, 7.938, 16.269], [9.467, 9.196, 21.487], [2.969, 2.183, 23.087], [9.505, 9.109, 19.275], [8.269, 10.704, 19.432], [8.166, 7.387, 19.259], [1.821, 0.437, 23.508], [10.777, 0.486, 19.882], [2.968, 5.681, 23.085], [10.885, 3.935, 21.972], [2.466, 2.592, 18.586], [8.222, 5.687, 23.072], [4.266, 7.434, 23.458], [5.631, 7.436, 21.982], [1.681, 0.804, 18.358], [4.265, 0.434, 23.463], [7.485, 2.598, 18.879], [5.423, 5.9, 17.764], [5.931, 9.184, 17.838], [9.468, 2.186, 21.49], [7.474, 9.498, 15.172], [1.5, 5.684, 21.689], [5.629, 0.436, 21.984], [4.215, 5.867, 19.398], [8.15, 0.862, 16.871], [5.344, 2.087, 17.469], [3.045, 7.674, 19.33], [4.213, 9.19, 21.502], [2.105, 10.303, 14.096], [10.676, 7.332, 19.817], [5.31, 4.179, 19.769], [6.32, 3.971, 15.793], [6.743, 9.187, 21.688], [5.632, 3.935, 21.982], [1.188, 3.938, 17.935], [10.377, 3.956, 19.685], [6.745, 2.184, 21.695], [7.501, 6.703, 15.9], [10.886, 7.436, 21.97], [4.51, 9.154, 19.38], [9.518, 7.439, 23.44], [7.075, 0.434, 23.506], [8.22, 9.187, 23.074], [9.471, 5.688, 21.487], [6.896, 7.392, 17.663], [1.821, 3.936, 23.508], [9.516, 0.438, 23.45], [4.217, 2.182, 21.501], [3.31, 10.04, 18.0], [3.086, 9.68, 15.87], [2.54, 5.391, 18.377], [8.223, 2.185, 23.078], [10.883, 0.438, 21.975], [4.265, 3.931, 23.458], [6.582, 0.751, 18.204], [9.303, 1.976, 19.393], [6.745, 5.687, 21.688], [7.076, 3.939, 23.503], [1.824, 7.433, 23.503], [5.529, 7.437, 19.85], [9.516, 3.937, 23.443], [1.556, 7.372, 18.053], [4.217, 5.682, 21.501], [6.14, 3.813, 17.982], [1.499, 2.187, 21.693], [7.077, 7.438, 23.501], [5.472, 10.842, 19.871], [7.785, 4.978, 15.939], [8.54, 4.262, 11.308], [10.603, 5.878, 17.696], [1.396, 3.868, 15.854], [0.674, 9.242, 18.141], [4.848, 9.705, 15.002], [3.115, 0.98, 13.134], [9.697, 7.395, 14.564], [6.295, 1.398, 14.737], [0.366, 0.32, 14.106], [0.318, 3.864, 12.736], [0.478, 1.99, 14.584], [10.552, 2.12, 17.834], [10.559, 3.692, 14.479], [10.036, 9.951, 15.384], [5.382, 2.844, 14.659], [2.052, 2.271, 15.403], [1.998, 1.868, 12.195], [9.164, 4.585, 14.95]]}, "run_times": ["melt and quench of 2 cells with the learned potential PET-MAD, 64 runs (163 atoms): 2,420 to 5,878 s each on 4 vCPUs (AMD EPYC, Intel Xeon).", "r²SCAN relaxation, 127 runs (163 atoms): 106 to 1,000 s each on 16 vCPUs (AMD EPYC, Intel Xeon).", "HSE06 single point, 4 runs (163 atoms): 404 to 1,352 s each on 16 vCPUs (AMD EPYC, Intel Xeon)."]}